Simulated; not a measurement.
{"film": "amorphous Ga–Zn oxide (Ga:Zn = 2:1)", "defect": "one added H", "method": "Plane-wave PAW DFT in VASP 6.6.1, with the potentials In_d, Ga_d_GW, Zn, O and H, at 450 eV, in a periodic amorphous cell of about 72 metal atoms, made self-consistent at the one k-point (¼, ¼, ¼). Each run begins with a rough one in PBEsol, which in a charged cell gives a BRMIX warning, as it starts from neutral atoms. Every run is a single point at a structure that r²SCAN relaxed in our DFT code, in a cell that a learned potential had quenched. A defect's structure is a minimum from a search about one site. It needn't be the lowest there, nor its charge the stable one. The cell has one defect for about 100 O, and a uniform background cancels any charge. Its O are matched to the perfect film's by the least movement, which also names any vacant site, and a distance from the defect is from the nearest of that site and its H. r²SCAN and LAK are meta-GGAs, and HSE06 is a screened hybrid. A quadrupole coupling, as NMR sees it, is C_Q = eQV_zz/h, where V_zz is the largest principal value in size of the electric field gradient at the nucleus, with the atoms at rest and no spin. η is that tensor's asymmetry, from 0 to 1, and near 1 the sign of C_Q means little. Q is 2.85783 for ²H, −25.58 for ¹⁷O, 772 for ¹¹⁵In, 107 for ⁷¹Ga and 122 for ⁶⁷Zn, in mb (Pyykkö, Mol. Phys. 116, 1328, 2018), the last good to 8%. The cores are frozen, so their polarisation is left out. The atoms described are any H, any hydroxyl's O, the nearest metal to any H on metal and, where electrons are trapped, the nearby metal or pair of metals whose spheres gain most s electrons in r²SCAN. Beside an H, those must also match the metals that hold the electrons in our DFT code. If that leaves no O or no metal, the most changed one is added, which is that within 4 Å whose 1s level the defect moves most, up or down. In, Ga and Zn count as bonded to O within 2.65, 2.35 and 2.5 Å, and to H within 2.45, 2.2 and 2.25, and H to O within 1.3.", "film's_making": "The film is modelled by 8 cubic, periodic and stoichiometric cells of 168 atoms, with no surface and no hydrogen of their own. A learned potential cooled each from a melt, at 10 K/ps from 1,900 to 700 K, at no pressure. r²SCAN relaxed the cells to zero pressure, though a cube keeps a shear stress of about 1 GPa, and aged them: it put a vacancy (neutral, and +2) or a proton at each O, or a hydride beside each metal atom, relaxed, undid that and relaxed again, and kept any form that was over 0.04 eV lower with no O–O or metal–metal bond. A wider search can still find lower ones. A sputtered or ALD film isn't made so, and its structure may differ.", "known_errors": "Against PySCF's r²SCAN with all electrons in 11 small molecules, the gradients at In, Ga and Zn were on average 10 to 12% too small with the usual potentials, and 2 to 4% with semicore ones, which free the next s and p shells. With either they were about 4% too small at O, and 3% too large at H. In four cells of amorphous InGaZnO₄, semicore potentials raised In's by 10%, Ga's by 9% and Zn's by 4%. No value here is corrected for that. In five defects' cells with the usual potentials, a cutoff of 600 eV or four k-points moved an element's in r²SCAN by under 1% on average. No larger cell was tried, and no second code has repeated a film.", "lab_check": "Against seven measured couplings of Zn, Ga and O in crystalline oxides and hydroxides, r²SCAN's median miss was 20%, which misses our bar of 15%, LAK's 20% and HSE06's 18%. r²SCAN's were 20 to 26% too small at three Ga, 43% at the one Zn, and up to 17% too large at three O. With semicore potentials, which we tried afterwards, its median miss was 18%. We found none at In or H, or in a film.", "series": "Quadrupole couplings: added H atoms in amorphous Ga–Zn oxide (Ga:Zn = 2:1)", "cell": {"name": "cell 3, site 167", "atoms_with_no_defect": "Ga48 Zn24 O96", "side_Å": 12.69, "film's_density_g/cm³": 5.08}, "charge": "−1", "hydrogen_is": "H on metal", "atoms_within_4_Å_of_the_defect_or_described_below,_by_their_numbers_in_this_cell,_xyz_in_Å": "H 168: 0.00 0.00 0.00; Zn 67: 0.29 -0.90 1.32; Ga 1: 0.28 1.71 0.42; O 150: -1.03 1.36 1.72; O 99: 1.08 -0.58 -2.18; O 167: 0.04 2.12 -1.43; O 117: 1.97 -1.66 0.63; O 116: 2.14 1.47 0.57; O 130: -1.25 -2.20 1.33; Ga 43: 2.41 -1.21 -1.11; Zn 69: -2.34 -1.97 -0.43; Zn 71: -2.77 0.56 1.46; Ga 26: 0.91 1.18 -2.83; Zn 61: -0.70 -1.27 -3.01; O 151: 0.96 -0.80 3.20; O 105: -3.49 -0.48 0.05; O 96: -0.24 -3.48 -0.93; O 74: 0.25 3.58 0.94; O 84: -2.32 -1.85 -2.32; O 133: 2.81 1.55 -2.27; Ga 10: -0.47 -3.86 0.82; O 155: -0.53 0.39 -3.93", "about_this_form": ["This form came from a search for H on metal, which usually isn't the lowest at this charge: in r²SCAN a hydroxyl beside a metal–metal bond is often lower."], "nuclei": [{"nucleus": "²H of atom 168", "is": "an H on metal", "neighbours_(and_how_many_O_each_metal_has)": "Zn at 1.63 Å (3 O), Ga at 1.79 Å (4 O); nearest O at 2.42 and 2.50 Å", "C_Q_MHz": {"r²SCAN": 0.051, "LAK": 0.052, "HSE06": 0.052}, "η": {"r²SCAN": 0.64, "LAK": 0.64, "HSE06": 0.66}}, {"nucleus": "¹⁷O of atom 74", "is": "the most changed O within 4 Å", "neighbours_(and_how_many_O_each_metal_has)": "Ga at 1.82 Å (4 O), Ga at 1.94 Å (4 O), Zn at 2.02 Å (5 O)", "from_the_defect_Å": 3.71, "in_the_perfect_film": "Ga at 1.85 Å (4 O), Ga at 1.85 Å (4 O), Zn at 1.98 Å (4 O)", "moved_from_there_Å": 0.17, "in_the_perfect_film_in_r²SCAN": {"C_Q_MHz": 5.68, "η": 0.6}, "C_Q_MHz": {"r²SCAN": 5.2, "LAK": 4.87, "HSE06": 5.35}, "η": {"r²SCAN": 0.85, "LAK": 0.86, "HSE06": 0.87}}, {"nucleus": "⁶⁷Zn of atom 67", "is": "the nearest metal to an H on metal", "neighbours": "O at 1.98, 2.00 and 2.01 Å; H at 1.63 Å; nearest metal Ga at 2.77 Å", "from_the_defect_Å": 1.63, "in_the_perfect_film": "O at 1.94, 1.94, 1.99 and 2.03 Å; nearest metal Ga at 2.93 Å", "moved_from_there_Å": 0.14, "in_the_perfect_film_in_r²SCAN": {"C_Q_MHz": -18.8, "η": 0.54}, "C_Q_MHz": {"r²SCAN": 17.9, "LAK": 18.4, "HSE06": 18.3}, "η": {"r²SCAN": 0.75, "LAK": 0.76, "HSE06": 0.81}}], "other_atoms_within_4_Å": {"columns": "the atom (and its neighbours), its distance from the defect in Å, C_Q in MHz in the perfect film in r²SCAN, the same here in r²SCAN, LAK and HSE06, and η here in r²SCAN", "rows": ["Ga 1 (4 O and 1 H, was 4 O) 1.79 10.9 11.0 11.0 11.5 0.91", "O 150 (GaZn2) 2.42 4.82 -3.23 -3.09 -3.33 0.31", "O 99 (Ga2Zn) 2.50 5.14 5.76 5.38 5.93 0.63", "O 167 (Ga3) 2.56 5.85 5.75 5.36 5.99 0.09", "O 117 (Ga2Zn) 2.66 5.80 5.15 4.77 5.32 0.71", "O 116 (Ga2Zn, was Ga2) 2.66 -5.60 -4.94 -4.64 -5.12 0.85", "O 130 (GaZn3) 2.86 -1.59 -1.56 -1.48 -1.65 0.05", "Ga 43 (4 O) 2.91 21.2 -20.8 -21.0 -21.8 0.88", "Zn 69 (4 O) 3.09 19.3 -18.9 -19.1 -19.7 1.00", "Zn 71 (4 O) 3.18 21.0 -25.4 -25.8 -26.6 0.69", "Ga 26 (5 O) 3.19 -17.4 -15.0 -15.2 -15.5 0.56", "Zn 61 (4 O) 3.34 -30.0 -29.5 -29.7 -30.9 0.89", "O 151 (Ga2Zn) 3.44 5.76 6.02 5.59 6.24 0.56", "O 105 (GaZn2) 3.52 4.14 4.46 4.10 4.62 0.80", "O 96 (Ga2) 3.61 -6.52 -6.74 -6.38 -6.99 0.41", "O 84 (Zn3) 3.77 5.50 5.49 5.11 5.66 0.43", "O 133 (Ga2Zn) 3.93 5.72 5.60 5.27 5.74 0.24", "Ga 10 (4 O) 3.98 -15.8 -16.1 -16.1 -16.8 0.58", "O 155 (Ga2Zn) 3.99 -5.00 -5.04 -4.77 -5.19 0.81"]}, "run_times": ["r²SCAN ground state, with core levels and field gradients, in VASP, 2 runs (168 to 169 atoms): 385 to 660 s each on 16 vCPUs (Intel Xeon).", "LAK ground state, with core levels and field gradients, in VASP (169 atoms): 438 s on 16 vCPUs (Intel Xeon).", "HSE06 ground state, with core levels and field gradients, in VASP (169 atoms): 4,633 s on 16 vCPUs (AMD EPYC)."]}